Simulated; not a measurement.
{"formula": "YbZnSn", "space_group": "P6_3mc", "property": "electric field gradients and quadrupole couplings", "method": {"name": "r²SCAN", "program": "dft", "known_error": "In our tests on 74 crystals, 83 quadrupole couplings of various elements lay typically 10% from the measured ones, and within 25% four times in five, though small ones can be far off."}, "notes": ["The gradients are for atoms at rest. Vzz is the tensor's principal value of largest size. A coupling is the size of eQVzz/h, for the isotope's tabulated quadrupole moment Q (Stone, IAEA, INDC(NDS)-0833, 2021).", "Spin–orbit coupling is left out, which can move the gradients at and beside Yb and Sn. In our tests it moved some heavy elements' by next to nothing, and Bi's in Bi₂Se₃ by over half.", "The remaining notes are on the crystal's structure and ground state.", "r²SCAN binds trivalent Yb too weakly, by about 0.6 eV for each Yb atom beyond its usual error, and divalent YbCl₂ by 0.4, in our tests against measurement. It also puts Yb's filled 4f levels too high, which narrows the gap of a compound of divalent Yb or closes it."], "caution": "Some of these results are doubtful; see the notes after them.", "values": {"sites": {"Yb": {"Vzz_1e21_V_per_m2": null}, "Zn": {"Vzz_1e21_V_per_m2": 2.66, "asymmetry": 0.0, "Vzz_axis": "along c (towards a neighbouring Sn)", "isotope": "67Zn", "quadrupole_coupling_size_MHz": 7.85, "highest_NQR_line_MHz": 2.35}, "Sn": {"Vzz_1e21_V_per_m2": 2.75, "asymmetry": 0.0}}}, "structure": {"cell": {"a": 4.626, "c": 7.368}, "sites": [["Yb", "2a", 0, 0, 0], ["Zn", "2b", "1/3", "2/3", 0.1885], ["Sn", "2b", "1/3", "2/3", 0.7751]], "relaxed_in": "r²SCAN", "starting_structure": "a measured one from the Crystallography Open Database"}, "ground_state": {"method": "r²SCAN", "program": "dft", "energy_above_hull_meV_per_atom": 0, "magnetic_order": "none"}, "notes_on_the_results": {"notes": ["In 10²¹ V/m², Vzz comes out as −1.69 (asymmetry 0.00) at Yb. That isn't given as a value, since the f shell may be partly filled, and this calculation can't be relied on for which of its orbitals are filled.", "At Sn, a coarser mesh of k-points may change the gradient by up to a quarter, or by 0.04 × 10²¹ V/m² where it is small.", "The remaining notes are on the crystal's structure and ground state.", "Learned potentials relaxed some other structures of this formula and put them higher, and DFT didn't calculate them, so one may still be lower.", "Spin–orbit coupling takes the ground state's density of states at the Fermi level from 0.30 to 2.35 per eV per atom. So large a change may come from a sharp peak, and is then unreliable."]}, "run_times": {"this_property": ["r²SCAN single point with electric field gradients, 2 runs (6 atoms): 43 s (1,764 k-points) and 69 s (3,300 k-points) on 4 vCPUs (AMD EPYC)."]}}